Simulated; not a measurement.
{"formula": "CeAl2CmO6", "space_group": "Imm2", "property": "orbital make-up of the electronic states", "method": {"name": "r²SCAN+U (U = 1 eV on Ce), with Löwdin's projections of the states", "program": "dft", "known_error": "We haven't tested it with a U on an f shell, and without a U another choice of orbitals often changes a share by 10 to 60% of itself, and typically moves a centre by 0.1 eV, or by 0.3 for an early metal's d and 0.7 for a metal's p."}, "notes": ["The DFT code projects the states on free atoms' orbitals, made orthogonal by Löwdin's method, and our own script averages over energy, so counts and shares are approximate.", "A shell's centre is the mean energy of the middle 80% of its filled states, over all its element's atoms, and its marks are the means around their 10% and 90% points. Its count includes its share of the bonds, so a formally empty shell has one too.", "What a shell has below the lowest energy that is counted, as in the 2s bands of N, O and F, is left out, so its count can be short.", "Energies are from the valence-band top, and states are counted down to −12 eV. A shell may have gaps between its marks, so its centre is a mean and needn't be a level. Weight in a distant band can pull a mark far out, and the centre too.", "The U lowers the filled states of the shell that it acts on and raises the empty ones, so these figures depend on its size.", "In reality the 5f states of Cm are much changed by spin–orbit coupling and by correlation, which are left out, so their figures are only a rough guide.", "The shares of the highest filled and the lowest empty state are means over any states that are degenerate with them. Those within 0.3 eV can differ, since a flatter band nearby can outweigh that state.", "The rest of the states lies in shells that aren't named, such as most elements' outer s, or in no orbital, as between the atoms. Most metals' empty p shells aren't projected on, so their neighbours' counts and shares take in part of that weight.", "The d shells of Ce and Cm are wide enough to take in part of the neighbours' states, so their weight in the filled states can be too high.", "These states are calculated without spin–orbit coupling, which would split Ce 4f.", "The remaining notes are on the crystal's structure and ground state.", "Nearly all the compounds of Cm from which the hull is built are copies of like elements' compounds, so a missing competing phase is likelier than usual.", "In our tests on UO₂, CeO₂ and CeF₃, the gap in r²SCAN+U was about 1 to 3 eV too narrow (against the measured gaps in Chen and Kaltsoyannis, J. Phys. Chem. C 126, 11426, 2022; Lukens et al., Chemical Science, 2023; and Itoh et al., Journal of Luminescence, 2009).", "r²SCAN+U can choose the wrong magnetic order, or give one to a crystal that really has none."], "caution": "The crystal's structure or ground state is in some doubt; see the notes after the results.", "structure": {"cell": {"a": 5.317, "b": 7.512, "c": 5.343}, "sites": [["Ce", "2a", 0, 0, 0], ["Al", "4d", 0, 0.2501, 0.4987], ["Cm", "2b", 0, 0.5, 0.992], ["O", "2a", 0, 0, 0.5535], ["O", "2b", 0, 0.5, 0.4375], ["O", "8e", 0.2472, 0.2807, 0.7522]], "relaxed_in": "r²SCAN+U (U = 1 eV on Ce)", "starting_structure": "a guess, made by putting other elements into another crystal's structure, with its cell estimated from like compounds, by learned potentials and a fit to DFT's volumes"}, "values": {"filled_shells": {"Ce 5d": {"electrons_per_atom": 1.2, "centre_eV": -5.08, "lower_mark_eV": -7.2, "upper_mark_eV": -3.2}, "Ce 4f": {"electrons_per_atom": 1.2, "centre_eV": -0.36, "lower_mark_eV": -3.8, "upper_mark_eV": 0.0}, "Al 3p": {"electrons_per_atom": 0.6, "centre_eV": -6.36, "lower_mark_eV": -7.9, "upper_mark_eV": -4.4}, "Cm 6d": {"electrons_per_atom": 1.1, "centre_eV": -5.08, "lower_mark_eV": -7.3, "upper_mark_eV": -2.9}, "Cm 5f": {"electrons_per_atom": 7.1, "centre_eV": -2.97, "lower_mark_eV": -4.2, "upper_mark_eV": -2.3}, "O 2p": {"electrons_per_atom": 5.0, "centre_eV": -4.66, "lower_mark_eV": -7.3, "upper_mark_eV": -2.8}}, "shares_within_0.3_eV_of_the_valence_band_top_percent": {"Ce 4f": 97, "O 2p": 2}, "shares_within_0.3_eV_of_the_conduction_band_bottom_percent": {"Ce 4f": 70, "Cm 5f": 26, "Ce 5d": 2, "O 2p": 1, "Cm 6d": 1, "the rest": 1}, "shares_of_the_highest_filled_state_percent": {"Ce 4f": 97, "O 2p": 2, "Cm 5f": 1}, "shares_of_the_lowest_empty_state_percent": {"Ce 4f": 91, "Cm 5f": 8, "the rest": 1}, "other_spins_edge_below_the_valence_band_top_eV": 1.68, "other_spins_edge_above_the_conduction_band_bottom_eV": 0.12, "top_and_bottom_have_opposite_spins": false}, "ground_state": {"method": "r²SCAN+U", "program": "dft", "energy_above_hull_meV_per_atom": 2, "magnetic_order": "ferrimagnetic"}, "notes_on_the_results": {"notes": ["The remaining notes are on the crystal's structure and ground state.", "The crystal's relaxation began in space group Cm with 10 atoms in the primitive cell, and ended within 0.03 Å of the higher symmetry of space group Imm2.", "The electrons with a U may settle in several states, and this is the lowest that a search found in this cell. An order of f orbitals can distort a crystal far more here than it really does."]}, "run_times": {"this_property": ["r²SCAN+U single point with density of states (10 atoms, 252 k-points, 2,535-point k-mesh for the density of states, spin-polarised): 4.4 min on 16 vCPUs (Intel Xeon)."]}}